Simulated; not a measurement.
{"formula": "K5NaCe2(SO4)6", "space_group": "C2/m", "property": "Bader charges", "method": {"name": "r²SCAN+U (U = 1 eV on Ce), with Bader's analysis of the density", "program": "our DFT code", "known_error": "In our tests on over 100 crystals, our DFT code's and VASP's mean charges of an element differed by 0.01 e in the median, and by about 0.3 e at most, in perchlorates, where our DFT code's match a calculation with all the electrons."}, "notes": ["A Bader charge is not an oxidation state: in a salt it's usually smaller, and in an alloy it also counts how the atoms share the space.", "Our own script averages the atoms' charges, and gives any maximum of the density on a bond between two like atoms of a non-metal or metalloid to those atoms.", "The remaining notes are on the crystal's structure and ground state.", "In our tests on UO₂, CeO₂ and CeF₃, the gap in r²SCAN+U was about 1 to 3 eV too narrow (against the measured gaps in Chen and Kaltsoyannis, J. Phys. Chem. C 126, 11426, 2022; Lukens et al., Chemical Science, 2023; and Itoh et al., Journal of Luminescence, 2009).", "r²SCAN+U can choose the wrong magnetic order, or give one to a crystal that really has none."], "caution": "The crystal's structure or ground state is in some doubt; see the notes after the results.", "values": {"mean_charges_e": {"K": 0.9, "Na": 0.91, "Ce": 2.31, "S": 4.07, "O": -1.44}, "mean_basin_volumes_Å3": {"K": 19.4, "Na": 8.2, "Ce": 17.0, "S": 3.5, "O": 15.8}}, "structure": {"cell": {"a": 9.212, "b": 16.353, "c": 7.726, "beta": 110.73}, "sites": [["K", "2a", 0, 0, 0], ["K", "8j", 0.2235, 0.3441, 0.6189], ["Na", "2c", 0, 0, 0.5], ["Ce", "4g", 0, 0.3571, 0], ["S", "4i", 0.4032, 0, 0.6928], ["S", "8j", 0.1256, 0.1649, 0.8167], ["O", "4i", 0.2687, 0, 0.5214], ["O", "4i", 0.3569, 0, 0.8599], ["O", "8j", -0.0011, 0.4253, 0.7061], ["O", "8j", 0.0174, 0.1, 0.7208], ["O", "8j", 0.0357, 0.2412, 0.8095], ["O", "8j", 0.2143, 0.1407, 0.011], ["O", "8j", 0.2435, 0.1805, 0.7291]], "relaxed_in": "r²SCAN+U (U = 1 eV on Ce)", "starting_structure": "a measured one from the Crystallography Open Database"}, "ground_state": {"method": "r²SCAN+U", "program": "our DFT code", "energy_above_hull_meV_per_atom": 0, "magnetic_order": "ferromagnetic", "kind_of_order_is_decided_in_this_method": false}, "notes_on_the_results": {"notes": ["The remaining notes are on the crystal's structure and ground state.", "The magnetic order is undecided, since the lowest states are too close to rank with confidence.", "An order of the f orbitals shifts atoms by up to 0.01 Å, which is averaged out in the structure that is given."]}, "run_times": {"this_property": ["Our DFT code, r²SCAN+U single point with Bader charges (38 atoms, 80 k-points, spin-polarised): 2.8 min on 16 vCPUs (AMD EPYC)."]}}